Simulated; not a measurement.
{"formula": "Lu5Sn3", "space_group": "P6_3/mcm", "property": "relaxed structure and ground state", "method": {"name": "optB88-vdW", "program": "VASP 6.6.1", "in_general": "The crystal is relaxed with density functional theory in VASP, a plane-wave PAW code, using optB88-vdW, a nonlocal van der Waals functional, with spin. DFT starts from a learned potential's guess (PET-MAD or PET-OMat) where that lies near the starting structure, and from the starting structure too where the guess goes far. A few collinear magnetic orders are tried wherever a moment survives, and the relaxation keeps the starting symmetry unless such an order lowers it. All this is at 0 K, for perfectly ordered crystals, without zero-point energy, spin–orbit coupling or a Hubbard U. VASP gives the energies, forces and stresses, and our own optimiser moves the atoms and the cell, with the stress corrected for the finite cutoff."}, "values": {"volume_Å3_per_atom": 26.13, "density_g_per_cm3": 9.78, "formation_energy_eV_per_atom": -0.656, "band_gap_eV": 0.0, "magnetic_order": "none"}, "structure": {"cell": {"a": 8.718, "c": 6.352}, "sites": [["Lu", "4d", "1/3", "2/3", 0], ["Lu", "6g", 0.2357, 0, 0.25], ["Sn", "6g", 0.6052, 0, 0.25]], "relaxed_in": "optB88-vdW", "starting_structure": "a calculated one from the Materials Project", "before_relaxation": {"space_group": "P6_3/mcm", "cell": {"a": 8.708, "c": 6.368}, "sites": [["Lu", "4d", "1/3", "2/3", 0], ["Lu", "6g", 0.2373, 0, 0.25], ["Sn", "6g", 0.6054, 0, 0.25]]}}, "notes_on_the_results": {"notes": ["Relaxed Lu₅Sn₃: space group P6_3/mcm, 16 atoms in the primitive cell, 26.13 Å³ per atom, 9.78 g/cm³", "Neighbours: Lu1 has 6 Sn at 3.11 Å and 8 Lu (2 at 3.18 and 6 at 3.76 Å). Lu2 has 5 Sn (2 at 3.00, 1 at 3.22 and 2 at 3.47 Å) and 10 Lu (2 at 3.56, 4 at 3.76 and 4 at 3.78 Å). Sn has 9 Lu at 3.00 to 3.47 Å and 2 Sn at 3.67 Å.", "Formation energy: −0.656 eV per atom, from hcp Lu (space group P6_3/mmc) and grey Sn (space group Fd-3m).", "Magnetism: no moments. No lower state came from starting with parallel spins.", "Band gap (optB88-vdW): none, so it is a metal. The density of states at the Fermi level, averaged over about 0.1 eV, is 0.55 per eV per atom."]}, "run_times": {"this_calculation": ["VASP, optB88-vdW single point, 4 runs (16 atoms): from 1.7 min (80 k-points, light settings) to 4.4 min (80 k-points, spin-polarised, light settings) on 32 vCPUs, summing to 13 min.", "The learned potential PET-OMat, finite-difference Hessian to precondition DFT's relaxation (16 atoms): 8 s on 4 vCPUs (AMD EPYC).", "VASP, optB88-vdW relaxation (16 atoms, 80 k-points, 4 steps): 8.2 min on 32 vCPUs (Intel Xeon).", "VASP, optB88-vdW single point with band energies (16 atoms, 150 k-points, bands at 47 k-points): 8.2 min on 32 vCPUs (Intel Xeon).", "Together these used 16 vCPU-hours."]}}